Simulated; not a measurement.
{"title": "F₂ breaking the Si–Si back bond of (*Si)₂(*SiF)SiF, on Si(100)-(2×1), with one F on each dimer atom (doped with As)", "sort": "cleavage of a back bond", "process": "chemical etching, by neutral molecules or atoms in a vacuum, with no ions, light or solvent", "equation": "(*Si)₂(*SiF)SiF + F₂(g) → (*Si)(*SiF)SiF₂ + *SiF", "notation": "A star marks an atom that is bound to the rest of the solid, a dot a dangling bond, and (g) one molecule or atom in the gas.", "surface": "Si(100)-(2×1), with one F on each dimer atom. As took the place of one Si atom below the surface, two bonds from the reacting atom. The cell is neutral.", "molecules": ["F₂, fluorine"], "series": [{"series": "A molecule breaks one of a surface atom's bonds (the proton's relay: none; the surface: Si(100)-(2×1), with one F on each dimer atom; the site: 1; the bond: to *Si (a back bond); the atom's end groups: F; the atom's bonds to the solid: 3; the dopant: As)", "what_changes": "the etchant", "here": "F₂"}, {"series": "A molecule breaks one of a surface atom's bonds (the etchant: F₂; the proton's relay: none; the surface: Si(100)-(2×1), with one F on each dimer atom; the site: 1; the atom's end groups: F; the atom's bonds to the solid: 3; the dopant: As; the kind of bond: one to the solid)", "what_changes": "the bond", "here": "to *Si (a back bond)"}, {"series": "A molecule breaks one of a surface atom's bonds (the etchant: F₂; the proton's relay: none; the surface: Si(100)-(2×1), with one F on each dimer atom; the site: 1; the bond: to *Si (a back bond); the atom's end groups: F; the atom's bonds to the solid: 3)", "what_changes": "the dopant", "here": "As"}, {"series": "A molecule breaks one of a surface atom's bonds (the etchant: X₂; the proton's relay: none; the surface: Si(100)-(2×1), with one X on each dimer atom; the site: 1; the bond: to *Si (a back bond); the atom's end groups: X; the atom's bonds to the solid: 3; the dopant: As)", "what_changes": "the halogen X", "here": "F"}], "method": {"slab": "The slab was cut from the bulk crystal, with 7 atomic layers and an H-capped back. The lowest 2 layers and their H are held. For this record DFT relaxed all but the 32 held atoms of the slab's 80 (Si₅₅AsH₁₆F₈), in a periodic cell of 10.87 by 10.87 Å at 90° (1.18 nm²) that is 22.5 Å high. The cell's sides and the held atoms' places were set beforehand, with our DFT code, another plane-wave PAW code.", "dft": "Plane-wave PAW DFT in VASP 6.6.1, with a cutoff of 500 eV, a 2×2 mesh of k-points shifted from Γ by 0.5 and 0.5 of a step, Gaussian smearing of 0.01 eV and a dipole correction. Each gas is one molecule in a box, at the same cutoff. The PAW datasets are VASP's As_GW, F_GW_new, H_GW and Si, whose projectors are applied in real space on slabs. Structures were converged on r²SCAN+rVV10's own forces, to 0.03 eV/Å unless a doubt says otherwise, by our optimiser, in which a learned potential only chooses the next point. Each energy is then a single point from a fresh start, with its total moment held at a whole number. Where a closed shell on a slab had orbitals that polarise easily, or a narrow gap, a start with opposed moments was tried too, and a triplet if that won, if the gap was narrow or, in r²SCAN+rVV10, if one atom had filled and empty levels close together. A molecule with a small gap was tried at other total moments. Other methods began from r²SCAN+rVV10's moments, and on a slab kept an open shell's total. The lowest state is given, and that search can miss a lower one. The values in HSE06-D3(BJ), rev-vdW-DF2 and RPBE are such single points on r²SCAN+rVV10's structures, and not those methods' own minima or saddles. RPBE has no dispersion term, so can put a state that dispersion binds, as it does a large adsorbed molecule, far too high. Short launches in RPBE start each run, seed its spins, and print the charges of r²SCAN+rVV10's orbitals, which they then hold still. Their energies and forces, of which VASP can warn, aren't used. HSE06's exact exchange is on VASP's coarser grid (PRECFOCK = Fast), which by an estimate puts about 1% of such cases off by 0.02 to 0.05 eV, or over 10% of a small value.", "search": "Paths were searched with the potential PET-MAD (PET-MAD-S 1.6, learned from r²SCAN without spin), with D3(BJ) added. From 2 choices of reacting atoms it relaxed 80 poses with the bonds half made, tried to climb from 16 of them to saddles, and drove the bonds from 26 other starts, and found 0 paths. A path, or another reaction altogether, may exist. Beside those counts, a second search from 40 new starts, with another learned potential, offered DFT no further path. Paths that begin after some other reaction were refused. That was so for 17 of the first search's tries, so another reaction may come first. Products with no other broken bond were also sought from every side of the bond. A further try sought open lines along which to lead the etchant to the bond, but none looked promising in PET-MAD, so DFT followed none.", "zero_point_terms": "They are harmonic, from the vibrations of 10 atoms at and around the reacting bonds, with all the others held. DFT's are from central differences of 0.03 Å, which soften the turning of an X–H, so that a free H₂'s or HF's reads up to about 200i cm⁻¹. "}, "known_errors": ["Where 17 saddles from the same search were set against experiments, mostly for small molecules on silicon and metals, r²SCAN+rVV10's energy from the gas was off by 0.38 eV on average (70% of their mean size), and too low in 16. Against seven measured activation energies of eliminations from silanes, halodisilanes and germanes in the gas, r²SCAN+rVV10 with zero-point terms was off by 0.18 eV on average (8%), and missed our mark on the changes between like reactions (0.28 eV off, or about 100% of their mean size). On those molecules ωB97M-V (7%) and CCSD(T) (5%) met our marks. The highest step of one atom's removal didn't predict the measured activation energies of eight whole etches of Si and SiO₂, and missed our mark. Three of those, all by halogens or their atoms, had a stage for which no path to a stable product was found, and the other five were off by 0.8 eV on average (about 80%). These checks, and any counts of repeated searches, are from calculations in our DFT code, another code. The quickest 26 of 28 steps that were searched afresh in both codes had the same sort of outcome, though in one a search found only a part of the path. Their r²SCAN+rVV10 barriers and other energies differed by a mean 0.018 eV (under 2%), and by at most 0.05 eV but for two reaction energies (0.13 and 0.28 eV), whose searches probably found different products. The other 2 weren't compared.", "In a random 44 steps with a whole barrier, a harder search from another seed moved that by a mean 0.04 eV (3%), and lowered no highest saddle by over 0.05 eV, but in two it found only a barrier 0.3 or 0.5 eV (5 or 48%) higher. Of eight with a partial or stray path, it lowered one by 1.05 eV (75% of those barriers' mean). Of 11 with no barrier, it gave a saddle in one. ", "Energies are electronic ones, extrapolated to no smearing, with no zero-point, thermal or entropy terms and no spin–orbit coupling. They hold for this slab and coverage, and the slab's size wasn't varied for this case.", "One dopant atom in so small a slab is very heavy doping (about 2% of its Si atoms), with no depletion layer. Where its carrier leaves the band for the reacting site, the k-mesh is coarse: in our DFT code a finer one lowered two such barriers on B-doped Si by 0.09 eV (6%). "], "doubts": ["In this step both of the molecule's halves form new bonds. A step in which one atom is taken and the rest escapes as a radical wasn't searched, and may be easier.", "Some of these results are doubtful; see the notes after them."], "reacting_bonds": {"mechanism_searched": "The reacting Si atom gains F, and the Si atom from which it parts gains F.", "where_the_product's_search_began": "directly", "bonds_to_form": ["Si49–F81", "Si41–F82"], "bonds_to_break": ["F81–F82", "Si49–Si41"]}, "outcome": "No path for this step was found, so the barrier is unknown. The search ended thus: “The search with the potential found no path.” The product is the lowest that a separate search with the potential found, relaxed by DFT.", "values": [{"quantity": "barrier", "definition": "No path was found.", "eV": null}, {"quantity": "reaction energy", "definition": "The energy of the surface after the step less that of the reactants apart. It's negative where the step releases energy.", "eV": {"r²SCAN+rVV10": -7.13, "HSE06-D3(BJ)": -6.8, "rev-vdW-DF2": -6.69, "RPBE": -6.04}, "agreement": "The slab's 3 methods with dispersion agree on the sign, and span 0.44 eV, or 6% of r²SCAN+rVV10's value. RPBE, without dispersion, has the same sign as r²SCAN+rVV10.", "zero_point_term_to_add_eV": {"r²SCAN+rVV10": 0.07}}], "notes": ["HSE06-D3(BJ)'s values, and any that build on them, are less sure for the surface before the step and the surface after the step, where r²SCAN+rVV10's gap is under 0.3 eV, since exact exchange on so few k-points can open a false gap."], "states": {"about": "All of these are r²SCAN+rVV10's, unless a key names another method. An atom's number is its place in the cell, and a bonded neighbour is any atom within about 1.3 times the sum of the covalent radii, which at a saddle can be a mere contact. Energies count from the surface before the step, with any arriving gas far away. An atom's moment is that within its Voronoi cell. A slab's gap and edges are those of the whole thin slab at its k-points, surface states and underside included, so they aren't the material's own. Those points omit Γ, so they can overstate even the slab's gap, and serve only to compare states. Where a molecule has no bound empty level, its LUMO is a state of its box. The dipole is the whole cell's, and is positive where its positive end is on top. Bader's charges are left out where their basins were doubtful, and on a slab with covalent bonds between like atoms, where their signs can mislead. Hirshfeld's are on another scale, and are usually several times smaller. ", "in_order": [{"state": "the surface before the step", "is": "a minimum", "lengths_Å": {"Si49–Si41": 2.35}, "bonded_neighbours_Å": {"Si41": "Si50 2.35, Si49 2.35, Si34 2.36, As37 2.41", "Si49": "F73 1.60, Si48 2.34, Si41 2.35, Si52 2.41"}, "hirshfeld_charges_e": {"Si41": 0.02, "Si49": 0.18}, "moments_muB": {"cell": 1.0}, "gap_eV": {"r²SCAN+rVV10": 0.0, "HSE06-D3(BJ)": 0.0}, "dipole_e_Å": -1.04}, {"state": "the arriving gas", "is": "a molecule of F₂", "lengths_Å": {"F81–F82": 1.4}, "bonded_neighbours_Å": {"F81": "F82 1.40", "F82": "F81 1.40"}, "hirshfeld_charges_e": {"F81": 0.0, "F82": 0.0}, "homo_lumo_gap_eV": {"r²SCAN+rVV10": 4.66, "HSE06-D3(BJ)": 7.13}}, {"state": "the surface after the step", "is": "a minimum", "energy_eV": -7.13, "lengths_Å": {"Si49–F81": 1.58, "Si41–F82": 1.63, "F81–F82": 2.48, "Si49–Si41": 3.87}, "bonded_neighbours_Å": {"Si41": "F82 1.63, Si34 2.32, Si50 2.33, As37 2.39", "Si49": "F81 1.58, F73 1.61, Si52 2.39, Si48 2.41", "F81": "Si49 1.58", "F82": "Si41 1.63"}, "hirshfeld_charges_e": {"Si41": 0.18, "Si49": 0.34, "F81": -0.18, "F82": -0.14}, "moments_muB": {"cell": 1.0}, "gap_eV": {"r²SCAN+rVV10": 0.03, "HSE06-D3(BJ)": 0.14}, "band_edges_from_the_vacuum_eV": {"HSE06-D3(BJ)": {"highest_filled": -5.41, "lowest_empty": -5.27}}, "dipole_e_Å": -1.08}]}, "structures": {"about": "Positions in Å of the reacting groups and the atoms that hold them, with the vacuum along +z. The minima and saddles are r²SCAN+rVV10's. The slab is periodic in its plane, so two bonded atoms may be printed a cell apart.", "the surface before the step": "Si34 2.71 8.16 12.43; As37 5.44 5.43 12.21; Si41 4.11 6.76 13.72; Si48 1.40 4.01 13.71; Si49 3.21 4.92 14.88; Si50 5.95 7.66 14.88; Si52 4.91 3.21 14.88; F73 2.85 5.34 16.39", "the surface after the step": "Si34 2.70 8.27 12.31; As37 5.41 5.44 12.19; Si41 4.22 7.02 13.54; Si48 1.40 3.90 13.90; Si49 3.00 4.05 15.69; Si50 5.98 7.69 14.91; Si52 5.05 3.03 14.98; F73 2.57 2.84 16.66; F81 3.03 5.28 16.69; F82 3.17 6.08 14.35"}, "notes_on_the_results": {"doubts": ["In the surface before the step and the surface after the step the slab has no gap over its k-points, as where a carrier spreads through it, so its total moment is only the one that was imposed. "]}, "run_times": ["r²SCAN+rVV10 relaxation in VASP, with the learned potential PET-MAD choosing the steps (80 atoms): 1,385 s on 16 vCPUs (AMD EPYC).", "r²SCAN+rVV10 single point in VASP, after a rough start in RPBE, 9 runs (80 to 82 atoms): 312 to 2,180 s each on 32 vCPUs (AMD EPYC).", "search for the step's paths with the learned potential PET-MAD and D3(BJ), 2 runs (82 atoms): 987 to 5,100 s each on 16 vCPUs (AMD EPYC).", "starts for a second search with the learned potential PET-MAD and D3(BJ), 2 runs (82 atoms): 250 to 299 s each on 8 vCPUs (AMD EPYC).", "searches for saddles and their ends with a learned potential, and not DFT, 2 runs (82 atoms): 65 to 344 s each on one shared H100.", "search for the lowest product with the learned potential PET-MAD and D3(BJ) (82 atoms): 207 s on 16 vCPUs (AMD EPYC).", "r²SCAN+rVV10 relaxation in VASP, with the learned potential PET-MAD choosing the steps, 6 runs (80 to 82 atoms): 414 to 10,397 s each on 32 vCPUs (AMD EPYC, Intel Xeon).", "r²SCAN+rVV10 relaxation of a molecule in VASP, with the learned potential PET-MAD choosing the steps (2 atoms): 123 s on 8 vCPUs (AMD EPYC).", "r²SCAN+rVV10 single point of a molecule in VASP, after a rough start in RPBE (2 atoms): 95 s on 8 vCPUs (AMD EPYC).", "rev-vdW-DF2 single point of a molecule in VASP, after a rough start in RPBE (2 atoms): 82 s on 8 vCPUs (AMD EPYC).", "RPBE single point of a molecule in VASP, after a rough start in RPBE (2 atoms): 48 s on 8 vCPUs (AMD EPYC).", "HSE06-D3(BJ) single point of a molecule in VASP, after a rough start in RPBE (2 atoms): 30 s on 8 vCPUs (AMD EPYC).", "rev-vdW-DF2 single point in VASP, after a rough start in RPBE (80 atoms): 372 s on 16 vCPUs (AMD EPYC).", "RPBE single point in VASP, after a rough start in RPBE (80 atoms): 380 s on 16 vCPUs (Intel Xeon).", "HSE06-D3(BJ) single point in VASP, after a rough start in RPBE, 4 runs (80 to 82 atoms): 903 to 2,148 s each on 32 vCPUs (AMD EPYC, Intel Xeon).", "rev-vdW-DF2 single point in VASP, after a rough start in RPBE, 3 runs (80 to 82 atoms): 170 to 271 s each on 32 vCPUs (AMD EPYC).", "RPBE single point in VASP, after a rough start in RPBE, 3 runs (80 to 82 atoms): 193 to 263 s each on 32 vCPUs (AMD EPYC).", "r²SCAN+rVV10 force constants by finite differences in VASP, 4 runs (80 to 82 atoms): 5,068 to 9,209 s each on 32 vCPUs (AMD EPYC, Intel Xeon).", "r²SCAN+rVV10 force constants by finite differences in VASP (2 atoms): 323 s on 8 vCPUs (AMD EPYC).", "r²SCAN+rVV10 search for saddles and their ends in VASP, with the learned potential PET-MAD choosing the steps (82 atoms): 9,281 s on 32 vCPUs (AMD EPYC).", "search for open lines to the bond with the learned potential PET-MAD and D3(BJ) (82 atoms): 376 s on 16 vCPUs (Intel Xeon).", "search for an intact product with the learned potential PET-MAD and D3(BJ) (82 atoms): 271 s on 16 vCPUs (Intel Xeon)."]}